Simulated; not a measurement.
{"formula": "AgScSeS", "space_group": "R3m", "property": "Seebeck coefficient against doping and temperature", "of": {"carriers": "holes"}, "method": {"name": "Boltzmann equation at a constant relaxation time, on HSE06's bands with spin–orbit coupling, as our own script fitted them to its levels and r²SCAN's", "program": "The DFT code and BoltzTraP2 26.3.1", "known_error": "In our only tests with gaps over 1 eV in r²SCAN, on three oxides and TiCoSb, whose gaps reach 2.2 eV, it fell short of all 14 measured coefficients, typically by a third."}, "notes": ["Each mass is that of one parabolic band with as many holes and the same conductivity or Seebeck coefficient.", "The values without an axis are for grains of all orientations side by side.", "While one sign of carrier conducts, the coefficient depends on how the relaxation time changes with energy, and not on its length. The second set of values has scattering in proportion to the density of states, which in doped crystals missed measurements by more, nearly always falling short, and sometimes had the wrong sign.", "Doping only moves the Fermi level in the static crystal's bands, which is crude at 10²¹ per cm³. Phonon drag and polarons are left out, and whether the crystal can be so doped or so heated isn't calculated.", "The remaining notes are on the crystal's structure and ground state.", "r²SCAN puts Cu's and Ag's filled d levels too high, so such a compound's gap is typically 0.6 to 1.1 eV too narrow, and can close."], "structure": {"cell": {"a": 3.856, "c": 20.85}, "sites": [["Ag", "3a", 0, 0, 0], ["Sc", "3a", 0, 0, 0.1557], ["Se", "3a", 0, 0, 0.4111], ["S", "3a", 0, 0, 0.8835]], "relaxed_in": "r²SCAN", "starting_structure": "a calculated one, made by putting other elements into a structure from the Materials Project or the Crystallography Open Database and relaxing it with the learned potential PET-OMat"}, "values": {"net_doping_per_cm3": [1e+18, 1e+19, 1e+20, 1e+21], "seebeck_coefficient_microvolt_per_K": {"300 K": [392, 205, 77, 42], "600 K": [506, 312, 154, 79], "900 K": [591, 396, 221, 112]}, "seebeck_coefficient_with_scattering_by_density_of_states_microvolt_per_K": {"300 K": [335, 149, 28, 1], "600 K": [427, 233, 71, 9], "900 K": [490, 294, 116, 23]}, "seebeck_coefficient_by_axis_microvolt_per_K": {"a": {"300 K": [390, 202, 75, 34], "600 K": [501, 308, 149, 69], "900 K": [583, 387, 212, 102]}, "c": {"300 K": [404, 217, 84, 62], "600 K": [525, 332, 172, 102], "900 K": [622, 426, 251, 133]}}, "conductivity_over_relaxation_time_1e18_per_ohm_m_s": {"300 K": [0.059, 0.56, 4.4, 30], "600 K": [0.048, 0.48, 4.2, 30], "900 K": [0.041, 0.41, 3.8, 29]}, "conductivity_over_relaxation_time_by_axis_1e18_per_ohm_m_s": {"a": {"300 K": [0.073, 0.69, 5.3, 32], "600 K": [0.058, 0.57, 4.9, 31], "900 K": [0.048, 0.48, 4.3, 30]}, "c": {"300 K": [0.031, 0.3, 2.8, 27], "600 K": [0.029, 0.28, 2.7, 27], "900 K": [0.027, 0.27, 2.7, 27]}}, "undoped_seebeck_coefficient_microvolt_per_K": {"900 K": 31}, "undoped_seebeck_coefficient_with_scattering_by_density_of_states_microvolt_per_K": {"900 K": 815}, "undoped_seebeck_coefficient_by_axis_microvolt_per_K": {"a": {"900 K": 20}, "c": {"900 K": 69}}, "undoped_conductivity_over_relaxation_time_1e18_per_ohm_m_s": {"900 K": 0.00011}, "undoped_conductivity_over_relaxation_time_by_axis_1e18_per_ohm_m_s": {"a": {"900 K": 0.00012}, "c": {"900 K": 6.9e-05}}, "undoped_carriers_of_each_sign_per_cm3": {"900 K": 1400000000000000.0}, "fermi_level_below_the_valence_band_top_eV": {"300 K": [-0.05, 0.01, 0.14, 0.4], "600 K": [-0.17, -0.05, 0.11, 0.39], "900 K": [-0.32, -0.14, 0.06, 0.36]}, "conductivity_mass_in_electron_masses": {"300 K": [0.48, 0.5, 0.64, 0.93], "600 K": [0.58, 0.59, 0.68, 0.94], "900 K": [0.68, 0.69, 0.74, 0.98]}, "seebeck_mass_in_electron_masses": {"300 K": [0.46, 0.46, 0.57, 1.4], "600 K": [0.55, 0.56, 0.68, 1.4], "900 K": [0.71, 0.72, 0.83, 1.4]}, "highest_power_factor_over_relaxation_time_1e10_W_per_m_K2_s": {"300 K": 5.5, "600 K": 19, "900 K": 36}, "doping_at_that_power_factor_per_cm3": {"300 K": 1e+21, "600 K": 1e+21, "900 K": 1e+21}, "seebeck_coefficient_at_that_power_factor_microvolt_per_K": {"300 K": 42, "600 K": 79, "900 K": 112}, "with_a_coefficient_of_at_least_100_microvolt_per_K": {"highest_power_factor_over_relaxation_time_1e10_W_per_m_K2_s": {"300 K": 2.7, "600 K": 14}, "doping_at_that_power_factor_per_cm3": {"300 K": 3e+19, "600 K": 4e+20}, "seebeck_coefficient_at_that_power_factor_microvolt_per_K": {"300 K": 134, "600 K": 100}}, "gap_of_these_bands_eV": 1.82}, "ground_state": {"method": "r²SCAN", "program": "dft", "energy_above_hull_meV_per_atom": 16, "magnetic_order": "none"}, "notes_on_the_results": {"notes": ["The bands are r²SCAN's, corrected by a fit to HSE06's own levels at 60 k-points. Near the edges the fit misses a point that is left out of it by about 2 meV, on average.", "The bands have a gap of 1.82 eV, against a gap of 1.24 eV in r²SCAN with spin–orbit coupling.", "Within 0.3 eV of their top, the valence bands have maxima at Γ (one valley) and at Γ (one valley, 0.21 eV lower).", "The sums count the calculated bands' states within 1.2 eV of the band edges, with BoltzTraP2's limit on the Fermi function's argument (fd._FD_XMAX) set to 60. For the second set, our script finds the mean squared velocity at each energy in bins of 0.005 meV, on up to eight randomly shifted k-meshes.", "BoltzTraP2 interpolated the bands from 249 k-points that symmetry leaves distinct, and misses further points near the edges by about 1 meV. As a check, the sums were repeated with those further points in the interpolation, with other random shifts. That changes the given tables of Seebeck coefficients and conductivities by 3% or less, with a coefficient's size taken as at least 86 μV/K and at most 500.", "The undoped values hang on the gap, and the coefficient above all on the assumption that electrons and holes have the same relaxation time. At 900 K they hold only for a perfect crystal, since a real one's defects can outnumber so few carriers. At 300 and 600 K so few carriers cross the gap that they aren't given.", "The highest power factor is sought among the dopings of 10¹⁷ to 10²¹ per cm³ that give the coefficient the carriers' own sign, and leave the Fermi level within 0.5 eV of the gap. At 300, 600 and 900 K it is still rising at one of those limits. At 300 and 600 K its coefficient is under 100 μV/K in size, so the carriers' own conduction of heat would leave a poor thermoelectric."]}, "run_times": {"this_property": ["r²SCAN+SOC single point with band energies, 5 runs (4 atoms, 108 k-points): from 9 s (bands at 12 k-points) to 16 s (bands at 54 k-points) on 4 vCPUs (AMD EPYC), summing to 59 s.", "r²SCAN+SOC single point with band energies (4 atoms, 108 k-points, bands at 161 k-points): 11 s on 16 vCPUs (AMD EPYC).", "Gaussian-process model of a hybrid's correction to the bands, 3 runs: 1 s each on 4 vCPUs (Intel Xeon), summing to 3 s.", "HSE06+SOC single point with band energies, 2 runs (4 atoms, 81 k-points, light settings): 63 s (bands at 20 k-points) and 70 s (bands at 28 k-points) on 16 vCPUs (AMD EPYC).", "BoltzTraP2, band interpolation and Boltzmann transport, 2 runs (4 atoms, 12 bands): 17 s (249 irreducible k-points) and 20 s (289 irreducible k-points) on 4 vCPUs (AMD EPYC).", "BoltzTraP2, band interpolation and search for valleys (4 atoms, 12 bands, 249 irreducible k-points): 5 s on 4 vCPUs (Intel Xeon).", "Together these used 45 vCPU-minutes."]}}